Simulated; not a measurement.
{"formula": "La5YMg2", "space_group": "I4/mmm", "property": "plasma frequency and Fermi velocity", "method": {"name": "r²SCAN", "program": "The DFT code and BoltzTraP2 26.3.1", "known_error": "In our tests on 28 metals, its plasma frequencies missed the measured ones by 13% in the median and were mostly too high, most of all in the magnets Fe and FeSn, at 1.7 and 2.6 times the measured."}, "notes": ["BoltzTraP2 interpolated the bands from 3610 irreducible k-points. The sums over the Fermi surface are at 300 K, without spin–orbit coupling. The plasma frequency is Drude's, unscreened. All electrons are taken to have one mean free path λ, which isn't calculated. Correlations that make electrons heavier are left out."], "values": {"plasma_frequency_eV": 3.09, "rms_fermi_velocity_1e5_m_per_s": 3.26, "resistivity_times_mean_free_path_1e-16_ohm_m2": 18.8, "lowest_plasma_frequency_eV": 2.86, "highest_plasma_frequency_eV": 3.19, "resistivity_times_mean_free_path_along_best_axis_1e-16_ohm_m2": 18.4, "resistivity_times_mean_free_path_along_worst_axis_1e-16_ohm_m2": 19.6}, "structure": {"cell": {"a": 8.264, "c": 7.93}, "sites": [["La", "2a", 0, 0, 0], ["La", "8f", 0.25, 0.25, 0.25], ["Y", "2b", 0, 0, 0.5], ["Mg", "4c", 0, 0.5, 0]], "relaxed_in": "r²SCAN", "starting_structure": "a calculated one from the Alexandria database"}, "ground_state": {"method": "r²SCAN", "program": "dft", "energy_above_hull_meV_per_atom": 86, "magnetic_order": "none"}, "notes_on_the_results": {"notes": ["The plasma frequency is 3.19 eV in the ab plane and 2.86 along c, with a root mean square of 3.09. On their own k-mesh, these sums have 1.16 states per eV and atom at the Fermi level.", "The resistivity times λ is 18.4 × 10⁻¹⁶ Ω m² in the ab plane and 19.6 along c, with a harmonic mean of 18.8."]}, "run_times": {"this_property": ["r²SCAN single point with band energies, 2 runs (8 atoms, 192 k-points): 22 s (bands at 36 k-points) and 30 s (bands at 84 k-points) on 4 vCPUs (AMD EPYC).", "r²SCAN single point with band energies, 10 runs (8 atoms, 192 k-points): from 19 s (bands at 196 k-points) to 69 s (bands at 1,805 k-points) on 16 vCPUs (AMD EPYC), summing to 6.4 min.", "BoltzTraP2, band interpolation and Boltzmann transport, 5 runs (8 atoms, 10 bands): from 4 s (36 irreducible k-points) to 17 s (1,269 irreducible k-points) on 4 vCPUs (AMD EPYC), summing to 35 s.", "BoltzTraP2, band interpolation and Boltzmann transport (8 atoms, 10 bands, 3,610 irreducible k-points): 94 s on 32 vCPUs (AMD EPYC).", "Together these used 2.6 vCPU-hours."]}}